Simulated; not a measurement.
{"material": "amorphous Ge₅₀Sb₅Se₂₇Te₁₈", "family": "selector and phase-change alloys", "design": {"base": "Ge", "second": "Te", "second_percent": 18, "third": "Sb", "third_percent": 5, "fourth": "Se", "fourth_percent": 27}, "nominal_atomic_percent": {"Ge": 50.0, "Sb": 5.0, "Se": 27.0, "Te": 18.0}, "method": "One cell of this glass, which learned potentials quenched from the melt and DFT then relaxed. One cell's values scatter about the glass's. The melts were cooled under a load, which was chosen to bring six trial glasses near their measured densities. So fast a quench leaves more disorder than a real glass has, and the composition may really crystallise or unmix. VASP then calculated the cells in r²SCAN+rVV10 at one k-point, without spin. A cell counts as relaxed if no force is over 0.15 eV/Å. A learned potential proposes how the ions follow a strain or a field, and directions in which it slides are pinned. That can leave one cell's modulus a fifth too high. The moduli are Voigt's averages, an upper bound. Neighbours are counted within 0.4 Å of the sum of their covalent radii but not across four-membered rings, and their means are over the atoms. The mean bond length averages each kind of bond's median. The formation energy is from the elements' crystals and molecules, whose runs had their own cutoff and k-meshes, with no correction. The electrons' responses are plain r²SCAN's. The spectrum is of independent electrons on a finer mesh, with the empty bands raised by HSE06's shift. Tauc's line is fitted where α is 100,000 to 400,000 per cm. The index is at 1550 nm, from that spectrum alone. The index leaves out the defects' absorption, below the Tauc gap or under 0.25 eV in r²SCAN. A nearly gapless cell's index can be a fifth from the others'.", "check_against_measurements": {"summary": "Against measurements on chalcogenide films and glasses, this method's mean error, and its root-mean-square error in a change, were: density 3% low and 4% (32 cases, and 1 with no value); Young's modulus 14% low and 20% (32 cases); index 7% high and 11% (18 cases); dielectric constant κ 4% high and 24% (8 cases, and 2 with no value); Tauc gap 22% low and 29% (27 cases). Over amorphous materials of all sorts, they were 1% high and 2% for 50 bond lengths, and 1% high and 13% for 53 coordination numbers. Between like materials the Tauc gap did no better than predicting no change. There were too few cases to judge dielectric constant κ. No formation energy or thermal conductivity was compared.", "properties": {"density": {"bar": "met", "least_change_taken_as_resolved": "10%"}, "Young's modulus": {"bar": "missed, with an error in a change of 20%, against a bar of 13% and 44% for predicting no change", "least_change_taken_as_resolved": "22%"}, "refractive index": {"bar": "missed, with an error in a change of 11%, against a bar of 3.5% and 22% for predicting no change", "least_change_taken_as_resolved": "13%"}, "mean bond length": {"bar": "missed, with an error in a change of 2.7% among films, against a bar of 2% and 22% for predicting no change", "least_change_taken_as_resolved": "4%"}, "mean coordination number": {"bar": "missed, with an error in a change of 13% (15% among films), against a bar of 10% and 69% for predicting no change", "least_change_taken_as_resolved": "17%"}}, "failed": {"Tauc gap, between like materials": "an error in a change of 29%, against a bar of 9% and 24% for predicting no change"}}, "atoms_in_the_cell": {"Ge": 50, "Sb": 4, "Se": 27, "Te": 18}, "density_g_per_cm3": 5.076, "youngs_modulus_gpa": 31.452, "mean_coordination": 3.051, "mean_bond_length_angstrom": 2.551, "formation_energy_ev_per_atom": -0.029, "static_dielectric_constant": 27.07, "refractive_index": 4.052, "tauc_gap_ev": 0.604, "bulk_modulus_gpa": 22.341, "shear_modulus_gpa": 12.428, "electronic_dielectric_constant": 14.145, "hse06_gap_between_levels_at_gamma_ev": 0.609, "failures": [], "structure_from_the_learned_potential": {"cubic_cell_side_angstrom": 14.02, "positions_angstrom": {"Ge": [[8.738, 9.875, 10.014], [3.273, 4.684, 0.741], [10.054, 10.607, 13.812], [1.056, 5.197, 1.75], [0.072, 0.105, 11.342], [7.756, 12.898, 5.289], [12.356, 11.04, 12.981], [11.214, 4.258, 2.651], [1.349, 2.869, 9.258], [10.854, 8.953, 6.543], [10.336, 6.972, 8.286], [3.106, 7.422, 7.517], [0.155, 2.592, 7.106], [3.729, 10.754, 9.031], [12.545, 9.681, 10.861], [5.091, 4.961, 2.65], [8.081, 2.315, 5.518], [2.421, 13.249, 11.881], [4.468, 7.992, 11.735], [1.66, 1.582, 1.721], [7.795, 2.77, 0.867], [8.741, 10.562, 6.349], [3.287, 5.948, 12.602], [12.448, 13.592, 13.17], [12.77, 6.07, 2.062], [3.933, 6.304, 4.467], [0.75, 8.089, 8.16], [6.4, 9.575, 13.984], [13.552, 13.279, 9.014], [5.608, 0.794, 8.993], [0.175, 13.674, 1.02], [6.332, 5.713, 9.768], [10.553, 9.853, 3.232], [5.015, 12.926, 12.105], [12.425, 11.076, 8.82], [7.409, 11.802, 3.049], [13.756, 4.772, 5.728], [7.002, 9.172, 8.174], [4.543, 13.582, 0.864], [11.13, 2.179, 12.914], [4.729, 8.339, 9.245], [2.267, 5.199, 9.513], [7.404, 6.158, 0.291], [8.264, 4.442, 11.086], [7.795, 1.974, 11.322], [4.928, 2.166, 3.476], [1.68, 13.492, 7.73], [13.142, 0.784, 4.627], [8.317, 2.83, 7.922], [8.86, 4.727, 2.014]], "Sb": [[12.099, 7.443, 13.869], [13.377, 7.334, 4.316], [1.002, 8.539, 10.863], [13.399, 9.886, 6.605]], "Se": [[3.057, 11.733, 6.89], [1.776, 11.394, 10.348], [2.907, 0.95, 9.224], [1.218, 3.343, 3.343], [6.098, 3.583, 8.325], [6.253, 4.05, 13.585], [2.855, 2.453, 13.88], [5.469, 1.369, 11.513], [4.171, 9.944, 13.02], [13.87, 2.461, 11.082], [10.492, 8.218, 10.619], [5.584, 12.131, 9.739], [9.743, 8.372, 0.621], [4.18, 4.431, 10.994], [7.879, 6.93, 7.82], [3.311, 0.256, 2.988], [10.048, 11.572, 8.787], [6.823, 7.556, 12.13], [10.887, 11.39, 5.277], [10.691, 7.501, 4.64], [5.343, 11.418, 1.916], [1.514, 1.003, 5.828], [3.085, 5.246, 6.488], [2.077, 12.349, 0.163], [8.809, 1.102, 13.332], [5.743, 7.191, 1.734], [6.628, 1.052, 2.08]], "Te": [[8.113, 11.302, 12.199], [9.646, 12.368, 1.687], [0.759, 5.781, 11.784], [9.672, 0.546, 4.522], [8.627, 0.566, 9.267], [13.401, 5.854, 8.208], [7.56, 4.634, 4.411], [13.756, 9.591, 0.611], [10.175, 4.214, 9.147], [11.877, 2.047, 1.472], [13.643, 12.491, 3.285], [11.254, 3.911, 5.228], [12.148, 0.875, 7.455], [4.531, 8.614, 5.571], [5.863, 0.82, 5.739], [7.905, 9.37, 3.886], [10.088, 4.833, 12.959], [2.059, 7.371, 2.926]]}}, "structure_relaxed_by_dft": {"cubic_cell_side_angstrom": 14.088, "positions_angstrom": {"Ge": [[8.969, 10.075, 9.971], [2.946, 4.579, 0.376], [10.094, 10.652, 13.887], [1.064, 5.178, 1.798], [0.111, 0.153, 11.383], [7.658, 12.923, 5.065], [12.392, 11.134, 13.014], [11.244, 4.242, 2.718], [1.353, 2.955, 9.262], [11.268, 9.129, 6.649], [10.416, 7.22, 8.19], [3.136, 7.554, 7.44], [0.227, 2.525, 7.099], [3.817, 10.858, 9.188], [12.653, 9.768, 10.909], [5.019, 4.588, 1.675], [8.104, 2.118, 5.669], [2.456, 13.365, 11.952], [4.267, 8.049, 11.698], [1.642, 1.503, 1.811], [7.953, 2.695, 0.969], [8.343, 10.74, 6.186], [3.04, 5.962, 12.443], [12.529, 13.714, 13.187], [12.862, 6.032, 2.128], [4.311, 6.428, 4.171], [0.754, 8.004, 8.193], [6.21, 9.593, 0.049], [13.775, 13.331, 9.059], [5.678, 0.849, 9.036], [0.115, 13.734, 1.068], [6.335, 5.966, 9.954], [10.657, 9.967, 3.335], [5.081, 13.091, 12.243], [12.709, 11.129, 8.876], [7.423, 11.863, 2.832], [13.706, 4.682, 5.847], [7.077, 9.43, 8.249], [4.411, 13.853, 0.87], [11.18, 2.176, 13.045], [4.681, 8.435, 9.2], [2.301, 5.269, 9.295], [7.84, 6.259, 0.382], [8.319, 4.485, 11.0], [7.762, 2.023, 11.446], [5.169, 2.766, 3.564], [1.832, 13.598, 7.815], [13.267, 0.667, 4.652], [8.359, 2.653, 8.026], [8.862, 4.655, 2.217]], "Sb": [[12.268, 7.503, 14.014], [13.621, 7.153, 4.445], [0.908, 8.482, 10.918], [13.801, 9.993, 6.702]], "Se": [[3.304, 11.903, 7.04], [1.87, 11.481, 10.465], [2.947, 1.089, 9.291], [1.258, 3.338, 3.36], [6.145, 3.396, 8.355], [6.435, 4.136, 13.771], [2.591, 2.293, 13.825], [5.433, 1.445, 11.628], [3.986, 9.86, 13.198], [13.873, 2.487, 11.02], [10.617, 8.348, 10.657], [5.695, 12.096, 9.989], [9.925, 8.485, 0.871], [4.169, 4.521, 10.872], [7.958, 7.204, 7.85], [3.334, 0.331, 3.037], [10.407, 11.809, 9.013], [6.607, 7.491, 12.037], [10.692, 11.319, 5.614], [10.91, 7.61, 4.747], [5.361, 11.537, 1.703], [1.588, 0.924, 5.819], [3.246, 5.218, 6.974], [2.059, 12.467, 0.178], [8.839, 1.07, 13.424], [5.616, 6.924, 1.994], [6.554, 1.213, 2.168]], "Te": [[8.078, 11.187, 12.304], [9.765, 12.459, 1.696], [0.405, 5.931, 12.016], [9.698, 0.439, 4.564], [8.577, 0.461, 9.487], [13.355, 5.824, 8.228], [7.43, 4.385, 4.479], [13.943, 9.706, 0.512], [10.16, 4.128, 9.118], [11.904, 2.014, 1.559], [13.629, 12.416, 3.32], [11.229, 3.884, 5.3], [12.278, 0.767, 7.422], [4.379, 8.777, 5.467], [5.934, 0.613, 5.908], [7.934, 9.424, 3.8], [10.036, 4.943, 12.962], [2.092, 7.388, 2.856]]}}, "run_times": ["melt and quench on a learned NEP in LAMMPS, and an anneal on PET-MAD-S 1.6, 6 runs (99 to 101 atoms): 821 to 1,364 s each on 4 vCPUs (AMD EPYC, Intel Xeon).", "r²SCAN+rVV10 relaxation in VASP, 6 runs (99 to 101 atoms): 449 to 1,294 s each on 16 vCPUs (AMD EPYC, Intel Xeon).", "r²SCAN response to a field in VASP, 4 runs (99 to 101 atoms): 2,152 to 3,911 s each on 16 vCPUs (AMD EPYC, Intel Xeon).", "r²SCAN+rVV10 force constants in VASP, 4 runs (99 to 101 atoms): 533 to 752 s each on 16 vCPUs (AMD EPYC, Intel Xeon).", "r²SCAN+rVV10 elastic constants in VASP, 6 runs (99 to 101 atoms): 641 to 1,041 s each on 16 vCPUs (AMD EPYC, Intel Xeon).", "HSE06 levels in VASP, 4 runs (99 to 101 atoms): 142 to 230 s each on 16 vCPUs (AMD EPYC, Intel Xeon).", "r²SCAN optical spectrum in VASP, 4 runs (99 to 101 atoms): 441 to 680 s each on 16 vCPUs (AMD EPYC, Intel Xeon)."]}